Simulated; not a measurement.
{"formula": "HfTi2Ni2Pd2As4", "space_group": "Pm", "property": "plasma frequency and Fermi velocity", "method": {"name": "r²SCAN", "program": "The DFT code and BoltzTraP2 26.3.1", "known_error": "In our tests on 28 metals, its plasma frequencies missed the measured ones by 13% in the median and were mostly too high, most of all in the magnets Fe and FeSn, at 1.7 and 2.6 times the measured."}, "notes": ["BoltzTraP2 interpolated the bands from 819 irreducible k-points. The sums over the Fermi surface are at 300 K, without spin–orbit coupling. The plasma frequency is Drude's, unscreened. All electrons are taken to have one mean free path λ, which isn't calculated. Correlations that make electrons heavier are left out."], "caution": "Some of these results are doubtful; see the notes after them.", "values": {"plasma_frequency_eV": 0.87, "rms_fermi_velocity_1e5_m_per_s": 2.08, "resistivity_times_mean_free_path_1e-16_ohm_m2": 142, "lowest_plasma_frequency_eV": 0.61, "highest_plasma_frequency_eV": 1.12, "resistivity_times_mean_free_path_along_best_axis_1e-16_ohm_m2": 84.1, "resistivity_times_mean_free_path_along_worst_axis_1e-16_ohm_m2": 260}, "structure": {"cell": {"a": 6.365, "b": 3.77, "c": 7.372, "beta": 90.85}, "sites": [["Hf", "1a", 0, 0, 0], ["Ti", "1b", 0.0771, 0.5, 0.3763], ["Ti", "1b", 0.5615, 0.5, 0.5005], ["Ni", "1a", 0.3762, 0, 0.2544], ["Ni", "1b", 0.1689, 0.5, 0.7493], ["Pd", "1a", 0.9109, 0, 0.6283], ["Pd", "1b", 0.6707, 0.5, 0.122], ["As", "1a", 0.3024, 0, 0.5766], ["As", "1a", 0.7779, 0, 0.3183], ["As", "1b", 0.2852, 0.5, 0.0667], ["As", "1b", 0.7537, 0.5, 0.8005]], "relaxed_in": "r²SCAN", "starting_structure": "a calculated one from the Open Quantum Materials Database"}, "ground_state": {"method": "r²SCAN", "program": "dft", "energy_above_hull_meV_per_atom": 46, "magnetic_order": "none"}, "notes_on_the_results": {"notes": ["The plasma frequency is 1.12 eV along b, 0.79 at 15° from [101] and 0.61 at 23° from [10−1], with a root mean square of 0.87. On their own k-mesh, these sums have 0.11 states per eV and atom at the Fermi level.", "The resistivity times λ is 84.1 × 10⁻¹⁶ Ω m² along b, 184 at 17° from [101] and 260 at 23° from a, with a harmonic mean of 142.", "In this method it has few carriers, whose number rests on a slight overlap of the bands, so these figures are only rough."]}, "run_times": {"this_property": ["r²SCAN single point with band energies, 5 runs (11 atoms, 252 k-points): from 17 s (bands at 322 k-points) to 44 s (bands at 819 k-points) on 16 vCPUs, summing to 2.1 min.", "BoltzTraP2, band interpolation and Boltzmann transport, 3 runs (11 atoms): from 2 s (4 bands, 124 irreducible k-points) to 4 s (5 bands, 819 irreducible k-points) on 4 vCPUs (Intel Xeon), summing to 9 s.", "Together these used 35 vCPU-minutes."]}}